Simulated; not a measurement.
{"formula": "YSc5", "space_group": "P-62m", "property": "magnetic moments under pressure", "method": {"name": "r²SCAN, from cells of slightly less and more volume with the shape and atoms relaxed, at 0 K", "program": "dft", "known_error": "In our tests of r²SCAN on three strongly magnetic metals, the net moment's fall with pressure was within 12% of the measured one in two of them, but three times too small in YFe₂, and in 29 crystals whose d ln m/d ln V was 1 or more, another meta-GGA found no magnetic order in half, and typically differed by a factor of two in the rest."}, "notes": ["The remaining notes are on the crystal's structure and ground state.", "r²SCAN can give a metal moments that are too large, or that the real one lacks, and can choose the wrong order."], "structure": {"cell": {"a": 5.807, "c": 5.413}, "sites": [["Y", "1a", 0, 0, 0], ["Sc", "2c", "1/3", "2/3", 0], ["Sc", "3g", 0.3465, 0, 0.5]], "relaxed_in": "r²SCAN", "starting_structure": "a calculated one from the Alexandria database"}, "values": {"log_moment_slope_with_log_volume": 0.01, "hydrostatic_bulk_modulus_GPa": 53.3}, "ground_state": {"method": "r²SCAN", "program": "dft", "energy_above_hull_meV_per_atom": 22, "magnetic_order": "ferromagnetic"}, "notes_on_the_results": {"notes": ["With 2% less and more volume (steps of 0.02 in ln V), and the shape and atoms relaxed, in the same magnetic order, the pressure changes by +1.10 and −1.03 GPa, which is a bulk modulus of 53.3 GPa. Each 1% of volume changes a by 0.33% and c by 0.34%.", "The integral of the spin density's size, which is 0.69 μB per atom, changes by −0.02% when squeezed and by +0.01% when stretched, so d ln m/d ln V is 0.01. The net moment changes by −0.002 and +0.002 μB per formula unit."]}, "run_times": {"this_property": ["r²SCAN relaxation in a fixed cell, 5 runs (6 atoms, 9×9×9 k-mesh, spin-polarised): from 17 s (2 steps) to 27 s (3 steps) on 16 vCPUs (Intel Xeon), summing to 1.8 min."]}}